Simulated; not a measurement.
{"formula": "N2H9InP2O8", "space_group": "Fdd2", "property": "band gap under pressure", "method": {"name": "r²SCAN, from cells of slightly less and more volume with the shape and atoms relaxed, at 0 K", "program": "dft", "known_error": "In our tests of r²SCAN on nine mostly stiff crystals without moments, the gap's dE/d ln V was on average 1.0 eV from the measured one and its dE/dP 7 meV per GPa, though a soft crystal's error per GPa can be many times that."}, "notes": ["The remaining notes are on the crystal's structure and ground state.", "The gap in r²SCAN is typically 20 to 30% too narrow, by our tests."], "caution": "Some of these results are doubtful; see the notes after them.", "values": {"gap_slope_with_pressure_meV_per_GPa": 122, "gap_slope_with_log_volume_eV": -10.0, "least_direct_gap_slope_with_log_volume_eV": -10.0, "hydrostatic_bulk_modulus_GPa": 82.1}, "structure": {"cell": {"a": 9.055, "b": 17.662, "c": 9.842}, "sites": [["N", "16b", 0.0759, 0.101, 0], ["H", "8a", 0, 0, 0.7196], ["H", "16b", 0.0233, 0.3743, 0.5242], ["H", "16b", 0.0739, 0.0763, 0.905], ["H", "16b", 0.1606, 0.1395, -0.0059], ["H", "16b", 0.1474, 0.3107, 0.3232], ["In", "8a", 0, 0, 0.3567], ["P", "16b", 0.0339, 0.2989, 0.8758], ["O", "16b", 0.019, 0.1218, 0.3393], ["O", "16b", 0.0775, 0.2522, 0.751], ["O", "16b", 0.0806, 0.0538, 0.7248], ["O", "16b", 0.0905, 0.247, 0.4444]], "relaxed_in": "r²SCAN", "starting_structure": "a calculated one from the Materials Project"}, "ground_state": {"method": "r²SCAN", "program": "dft", "energy_above_hull_meV_per_atom": 0, "band_gap_eV": 4.78, "magnetic_order": "none"}, "notes_on_the_results": {"notes": ["With 2% less and more volume (steps of 0.02 in ln V), and the shape and atoms relaxed, the pressure changes by +1.70 and −1.58 GPa, which is a bulk modulus of 82.1 GPa. Each 1% of volume changes a by 0.15%, b by 0.50% and c by 0.35%.", "The r²SCAN gap changes by +196 meV when squeezed and by −205 meV when stretched, so dE/d ln V is −10.03 eV and dE/dP is 122.2 meV per GPa.", "The gap stays direct, so the least direct gap has nearly the same slope.", "Its elastic constants didn't settle whether the structure is mechanically stable, and these results are for it with its symmetry kept."]}, "run_times": {"this_property": ["r²SCAN relaxation in a fixed cell, 8 runs (44 atoms, 135 k-points): from 26 s (1 step) to 60 s (6 steps) on 16 vCPUs (AMD EPYC), summing to 6.0 min.", "r²SCAN single point with band energies, 3 runs (44 atoms, 32 k-points, bands at 40 k-points): 15 to 18 s each on 16 vCPUs (AMD EPYC), summing to 50 s.", "Together these used 1.8 vCPU-hours."]}}